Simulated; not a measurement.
{"formula": "Ce3RuSn6", "space_group": "Cmcm", "property": "Bader charges", "method": {"name": "r²SCAN, with Bader's analysis of the density", "program": "our DFT code", "known_error": "In our tests on over 100 crystals, our DFT code's and VASP's mean charges of an element differed by 0.01 e in the median, and by about 0.3 e at most, in perchlorates, where our DFT code's match a calculation with all the electrons."}, "notes": ["Sites are numbered by element in the order of the structure's list, and are given only where an element's atoms differ by 0.05 e or more.", "A Bader charge is not an oxidation state: in a salt it's usually smaller, and in an alloy it also counts how the atoms share the space.", "Our own script averages the atoms' charges, and gives any maximum of the density on a bond between two like atoms of a non-metal or metalloid to those atoms.", "Electrons between the atoms, as in an electride, count as an atom's unless the density has a maximum there.", "The values leave out spin–orbit coupling.", "The remaining notes are on the crystal's structure and ground state.", "r²SCAN leaves the 4f electron of trivalent Ce at the Fermi level, which can make an insulator a metal. A partly filled 4f shell has several states in r²SCAN, and a calculation can end in one that is up to 0.1 eV per atom above the lowest.", "r²SCAN can give a metal moments that are too large, or that the real one lacks, and can choose the wrong order."], "caution": "The crystal's structure or ground state is in some doubt; see the notes after the results.", "structure": {"cell": {"a": 4.705, "b": 16.986, "c": 13.388}, "sites": [["Ce", "4c", 0, 0.1026, 0.25], ["Ce", "8f", 0, 0.1022, 0.594], ["Ru", "4c", 0, 0.3024, 0.25], ["Sn", "4c", 0, 0.4577, 0.25], ["Sn", "4c", 0, 0.7336, 0.25], ["Sn", "8f", 0, 0.2452, 0.0681], ["Sn", "8f", 0, 0.4331, 0.5776]], "relaxed_in": "r²SCAN", "starting_structure": "a calculated one from the Materials Project"}, "values": {"mean_charges_e": {"Ce": 1.38, "Ru": -1.01, "Sn": -0.52}, "charges_of_unlike_sites_e": {"Ce1": 1.33, "Ce2": 1.41, "Sn1": -0.81, "Sn2": -0.15, "Sn3": -0.3, "Sn4": -0.79}, "mean_basin_volumes_Å3": {"Ce": 23.1, "Ru": 22.3, "Sn": 29.3}}, "ground_state": {"method": "r²SCAN", "program": "our DFT code", "energy_above_hull_meV_per_atom": 0, "magnetic_order": "antiferromagnetic", "kind_of_order_is_decided_in_this_method": false}, "notes_on_the_results": {"notes": ["The remaining notes are on the crystal's structure and ground state.", "The magnetic order is undecided, since the lowest states are too close to rank with confidence."]}, "run_times": {"this_property": ["Our DFT code, r²SCAN single point with Bader charges (40 atoms, 96 k-points, spin-polarised): 27 min on 16 vCPUs (AMD EPYC)."]}}